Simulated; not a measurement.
{"fragment": "cyclo[C(C(CH2)2)CHCHC(CH3)CHCH]", "formula": "C10H11", "face": "Ru(10-15)", "about": "Part of a network of reactions for the thermal atomic layer deposition of Ru on itself. The slab was cut from the crystal at rev-vdW-DF2's lattice (a = 2.711, c = 4.276 Å), and is 7.2 Å thick, with its lowest 50% of atoms held. It has narrow (0001) terraces, between steps of both close-packed sorts. In rev-vdW-DF2's tests of this slab with Cl, CO and an adatom, a finer k-mesh than the energies' moved an energy of adsorption by up to 0.01 eV (0.6%), a wider cell (where the site was the same) by 0.01 eV (0.6%), and more held layers by 0.13 eV (7.0%), where the percentages are of those energies' mean size.", "method": "Plane-wave PAW DFT. rev-vdW-DF2 made the structures and vibrations, from starts that learned potentials proposed, and r²SCAN+rVV10, optB88-vdW and RPBE are single points on those structures. optB88-vdW is close kin to rev-vdW-DF2, so their agreement shows little, and RPBE has no dispersion, so it binds large fragments too weakly. A star marks what is adsorbed. Each fragment is alone in its cell on a clean face, where a film that grows is crowded and rough. Energies are electronic, with no zero-point energy unless they say so. The slab is Ru100, with its lowest 50 atoms held, in a cell of 1.69 nm² by 25 Å, with a dipole correction. Its k-mesh is 2×2 shifted for structures and 2×2 shifted for energies, which are extrapolated from a Gaussian smearing of 0.2 eV. Each energy had a search for lower electronic states. rev-vdW-DF2's also tested for a magnet, and the other methods have spin only where it found one. Free molecules and solids were relaxed in rev-vdW-DF2 too, in cells and meshes of their own, and each method has one cutoff for them and the slab. Atoms count as bonded within 1.22 times the sum of their covalent radii plus 0.1 Å, and hollows of different stacking aren't told apart. Wavenumbers are with the slab held still, so by the reduced mass the stretch of a bond to one of its atoms is too low, by up to about half where that atom is much the lighter.", "search": "The learned potential PET-MAD relaxed 112 starts, which were made by docking it at random sites. It then tried 96 changes to the lowest. Another learned potential relaxed 144 more starts. DFT relaxed 4 of the proposed structures.", "known_errors": ["Against 9 binding energies of H, O and small molecules on Ru, Rh and Ir, derived from measurements, the mean absolute error was 0.33 eV (29% of the mean size) in rev-vdW-DF2, 0.49 (43%) in r²SCAN+rVV10, 0.33 (29%) in optB88-vdW and 0.29 (25%) in RPBE. In rev-vdW-DF2, all of them were too strong. RPBE's error is mostly that of NH₃ and two alkanes, which it binds too weakly or not at all. In rev-vdW-DF2, 7 differences between them of over 0.2 eV (0.61 on average) were 25% off, and 100% had the right sign. So rev-vdW-DF2 missed our pass mark (0.2 eV and 25%, with differences under 50% off and 85% right in sign). Trends between faces are barely tested. No measured case had a halogen, a precursor or a large ligand, or was on Mo or a compound.", "A random 75 early fragments were searched again, about three times as hard and from another seed. In rev-vdW-DF2 that found a state over 0.1 eV lower (3% of a mean formation energy) in 6 of them, by at most 0.8 eV. The larger ones among them had had about 50 to 65 starts on PET-MAD, where later ones have 112."], "first_starts_that_became_something_else_on_PET-MAD": {"cyclo[C(C(CH2)2)CCHC(CH3)CHCH]* + H*": 5, "cyclo[C(C(CH2)2)CHCC(CH3)CHCH]* + H*": 2, "cyclo[C(C(CH)(CH2))CCHC(CH3)CHCH]* + 2 H*": 1, "[CH3][C]1[CH][CH][C]([C]2[CH2][CH2]2)[CH][CH]1*": 1}, "formation_energy_eV": {"reaction": "10 CH4(g) → cyclo[C(C(CH2)2)CHCHC(CH3)CHCH]* + 14.5 H2(g)", "rev-vdW-DF2": 6.22, "r²SCAN+rVV10": 7.06, "optB88-vdW": 6.42, "RPBE": 10.14, "range": "3.92 eV, 53% of their mean size (0.84 eV without RPBE)", "signs": "agree"}, "in_rev-vdW-DF2": {"bonded": "C to 2 Ru (×2); C to 1 Ru (×6)", "bonds_to_the_slab_Å": {"C1–Ru(s)": [2.26, 2.42], "C4–Ru(s)": [2.15], "C5–Ru(s)": [2.26, 2.43], "C9–Ru(s)": [2.21], "C11–Ru(s)": [2.43], "C13–Ru(s)": [2.12], "C18–Ru(s)": [2.43], "C20–Ru(s)": [2.21]}, "own_bonds_Å": {"C1–C4": 1.47, "C4–C5": 1.47, "C4–C8": 1.47, "C8–C9": 1.45, "C9–C11": 1.45, "C11–C13": 1.45, "C13–C14": 1.51, "C13–C18": 1.45, "C8–C20": 1.45, "C18–C20": 1.45}, "bader_charge_e": -0.82, "bader_charges_e": {"C1": -0.24, "C4": -0.08, "C5": -0.24, "C8": -0.02, "C9": -0.11, "C11": -0.13, "C13": -0.09, "C14": 0.03, "C18": -0.13, "C20": -0.11}, "work_function_eV": {"clean": 4.87, "with_it": 4.2}, "d_band_centre_of_the_bonded_atoms_when_clean_eV": -1.4, "largest_move_of_a_slab_atom_Å": 0.09, "wavenumbers_cm-1": "73 81 102 148 183 211 238 284 287 326 331 332 372 417 455 462 497 562 569 605 607 624 656 744 760 772 835 836 850 904 913 939 958 974 1001 1032 1051 1119 1134 1195 1226 1272 1280 1307 1357 1368 1382 1384 1402 1413 1427 1434 2887 2894 2907 2921 2924 2971 3000 3041 3043 3087 3089", "poses_and_their_eV_above_it_on_the_structures_mesh": [["C to 2 Ru (×2); C to 1 Ru (×6)", 0.0], ["C to 1 Ru (×8)", 0.04], ["C to 2 Ru (×2); C to 1 Ru (×6)", 0.15], ["C to 1 Ru (×9)", 0.19]], "structure_Å": "C1 0.00 0.00 1.70; H2 0.73 0.34 2.44; H3 -0.95 0.56 1.78; C4 -0.10 -1.46 1.54; C5 1.18 -2.17 1.70; H6 1.86 -1.75 2.44; H7 1.12 -3.27 1.79; C8 -1.38 -2.15 1.32; C9 -1.46 -3.60 1.34; H10 -0.55 -4.17 1.56; C11 -2.71 -4.27 1.63; H12 -2.62 -5.28 2.06; C13 -3.92 -3.53 1.93; C14 -4.90 -4.06 2.95; H15 -5.03 -5.15 2.85; H16 -4.54 -3.86 3.98; H17 -5.89 -3.59 2.84; C18 -3.88 -2.12 1.63; H19 -4.68 -1.49 2.06; C20 -2.64 -1.43 1.34; H21 -2.62 -0.36 1.56; Ru(s) 1.12 -0.80 -0.09; Ru(s) -0.10 1.60 -0.12; Ru(s) 2.46 -3.13 -0.12; Ru(s) -2.09 -4.12 -0.71; Ru(s) -4.70 -3.96 0.00; Ru(s) -3.41 -1.67 -0.71"}, "run_times": ["a search for a fragment's poses with the learned potential PET-MAD (121 atoms): 1,283 s on 16 vCPUs (AMD EPYC).", "relaxations with a learned potential, and not DFT (121 atoms): 29 s on one shared H100.", "rev-vdW-DF2 relaxation of a slab, 5 runs (100 to 121 atoms): 60 to 769 s each on 16 vCPUs (AMD EPYC).", "rev-vdW-DF2 single point on a slab, with a search for lower electronic states, 4 runs (100 to 121 atoms): 44 to 771 s each on 16 vCPUs (AMD EPYC, Intel Xeon).", "r²SCAN+rVV10 single point on a slab, with a search for lower electronic states, 2 runs (100 to 121 atoms): 226 to 436 s each on 16 vCPUs (AMD EPYC, Intel Xeon).", "optB88-vdW single point on a slab, with a search for lower electronic states, 2 runs (100 to 121 atoms): 54 to 131 s each on 16 vCPUs (AMD EPYC, Intel Xeon).", "RPBE single point on a slab, with a search for lower electronic states, 2 runs (100 to 121 atoms): 59 to 63 s each on 16 vCPUs (AMD EPYC, Intel Xeon).", "rev-vdW-DF2 force constants of an adsorbate by finite differences in the DFT code, 4 runs (121 atoms): 1,168 to 2,734 s each on 16 vCPUs (AMD EPYC, Intel Xeon)."]}